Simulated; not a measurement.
{"formula": "KHg5Br11", "space_group": "C2/m", "property": "orbital make-up of the electronic states", "method": {"name": "r²SCAN+rVV10, with Löwdin's projections of the states", "program": "our DFT code", "known_error": "In our tests on 61 crystals, our DFT code and VASP agreed within 0.05 eV on a centre and 1 point on a share nine times in ten, but another choice of orbitals often changes a share by 10 to 60% of itself, and typically moves a centre by 0.1 eV, or by 0.3 for an early metal's d and 0.7 for a metal's p."}, "notes": ["Our DFT code projects the states on free atoms' orbitals, made orthogonal by Löwdin's method, and our own script averages over energy, so counts and shares are approximate.", "A shell's centre is the mean energy of the middle 80% of its filled states, over all its element's atoms, and its marks are the means around their 10% and 90% points. Its count includes its share of the bonds, so a formally empty shell has one too.", "Energies are from the valence-band top, and states are counted down to −17 eV. A shell may have gaps between its marks, so its centre is a mean and needn't be a level. Weight in a distant band can pull a mark far out, and the centre too.", "The shares of the highest filled and the lowest empty state are means over any states that are degenerate with them. Those within 0.3 eV can differ, since a flatter band nearby can outweigh that state.", "These states are calculated without spin–orbit coupling, which would split Br 4p and Hg 5d.", "The remaining notes are on the crystal's structure and ground state.", "The gap of a halide in r²SCAN+rVV10 is typically 25 to 35% too narrow, by our tests."], "caution": "Some of these results are doubtful; see the notes after them.", "values": {"filled_shells": {"K 3p": {"electrons_per_atom": 6.0, "centre_eV": -12.33, "lower_mark_eV": -12.4, "upper_mark_eV": -12.3}, "Hg 5d": {"electrons_per_atom": 9.9, "centre_eV": -5.65, "lower_mark_eV": -6.3, "upper_mark_eV": -4.6}, "Br 4p": {"electrons_per_atom": 5.5, "centre_eV": -1.45, "lower_mark_eV": -3.9, "upper_mark_eV": -0.3}}, "shares_within_0.3_eV_of_the_valence_band_top_percent": {"Br 4p": 93, "Hg 5d": 5, "the rest": 2}, "shares_within_0.3_eV_of_the_conduction_band_bottom_percent": {"Br 4p": 37, "Hg 5d": 5, "the rest": 58}, "shares_of_the_highest_filled_state_percent": {"Br 4p": 92, "Hg 5d": 6, "the rest": 2}, "shares_of_the_lowest_empty_state_percent": {"Br 4p": 35, "Hg 5d": 5, "the rest": 60}}, "structure": {"cell": {"a": 12.037, "b": 14.808, "c": 6.736, "beta": 117.78}, "sites": [["K", "2a", 0, 0, 0], ["Hg", "2b", 0, 0.5, 0], ["Hg", "8j", 0.1855, 0.167, 0.6842], ["Br", "2c", 0, 0, 0.5], ["Br", "4i", 0.3528, 0, 0.5961], ["Br", "8j", 0.0756, 0.2208, 0.2915], ["Br", "8j", 0.2046, 0.3771, 0.9176]], "relaxed_in": "r²SCAN+rVV10", "starting_structure": "a calculated one from the Materials Project"}, "ground_state": {"method": "r²SCAN+rVV10", "program": "our DFT code", "energy_above_hull_meV_per_atom": 6, "magnetic_order": "none"}, "notes_on_the_results": {"notes": ["The highest energy at which K 3p holds most of the states is −12.20 eV, and the next band begins 5.60 eV above that.", "The rest of the states lies in shells that aren't named, such as most elements' outer s, or in no orbital, as between the atoms. At the conduction-band bottom it is so large that the named shells are a poor description. Most metals' empty p shells aren't projected on, so their neighbours' counts and shares take in part of that weight."]}, "run_times": {"this_property": ["Our DFT code, r²SCAN+rVV10 single point with density of states (17 atoms, 45 k-points, 490-point k-mesh for the density of states): 40 s on 16 vCPUs (AMD EPYC)."]}}